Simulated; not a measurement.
{"formula": "Ag2Au3Zn4", "space_group": "C2/m", "property": "relaxed structure and formation energy", "method": {"name": "r²SCAN", "program": "dft", "known_error": "On alloys and other crystals with few anions or none in our tests, it missed measured formation enthalpies by 0.05 eV per atom and volumes by 1.5% on average. Its competing phases and elements may have used any of our builds. Put on one zero, their energies agreed within 0.13 meV per atom in nine of ten, but about one magnetic run in fifty ended in another state."}, "notes": ["The values with spin–orbit coupling rest on a further run, with no atom moved. All the others leave it out.", "The hull is built from a list of measured and predicted phases of these elements, in the same method. Most of those were relaxed by a learned potential and then loosely by DFT, which in a few left the potential's cell as it was.", "In our tests the cohesive energies of 22 transition metals missed by 0.4 eV per atom on average, and a compound carries its elements' errors in proportion.", "The states at the Fermi level are averaged over about 0.1 eV.", "A label such as Au1 counts that element's sites, in the structure's order.", "The formation energy is relative to fcc Ag, fcc Au and hcp Zn.", "Our list of phases has no other structure of this formula, so none was compared."], "values": {"formation_energy_eV_per_atom": -0.163, "energy_above_hull_meV_per_atom": 15, "cohesive_energy_eV_per_atom": 2.6, "band_gap_eV": 0.0, "states_at_fermi_level_per_eV_per_atom": 0.25, "unenhanced_sommerfeld_coefficient_mJ_per_K2_per_mol_of_atoms": 0.59, "density_g_per_cm3": 12.45, "volume_Å3_per_atom": 15.83, "magnetic_order": "none", "formation_energy_with_spin_orbit_eV_per_atom": -0.169, "band_gap_with_spin_orbit_eV": 0.0, "states_at_fermi_level_with_spin_orbit_per_eV_per_atom": 0.25, "dimensions_of_bonding": 3, "is_polar": false, "nearest_neighbours_Å": {"Au–Zn": 2.64, "Ag–Zn": 2.71}, "neighbours": {"Ag": "7 Zn at 2.71 to 2.79 Å and 7 Au at 2.97 to 3.22 Å", "Au1": "8 Zn (4 at 2.69, 2 at 2.70 and 2 at 2.79 Å) and 6 Ag (2 at 3.14 and 4 at 3.22 Å)", "Au2": "4 Zn (1 at 2.64 and 3 at 2.65 Å), 3 Au (2 at 2.92 and 1 at 2.95 Å) and 4 Ag (1 at 2.97, 1 at 2.98 and 2 at 3.02 Å)", "Zn1": "4 Au (3 at 2.65 and 1 at 2.79 Å), 3 Ag (1 at 2.71 and 2 at 2.72 Å) and 1 Zn at 2.76 Å", "Zn2": "4 Au (1 at 2.64, 2 at 2.69 and 1 at 2.70 Å), 4 Ag (1 at 2.71, 2 at 2.78 and 1 at 2.79 Å) and 3 Zn (1 at 2.99 and 2 at 3.07 Å)"}, "lowest_mixture_of_other_formulas": [{"formula": "AgAuZn", "space_group": "P6_3/mmc", "share_of_atoms": 0.667, "formation_energy_eV_per_atom": -0.169, "structure_is_by_analogy": true}, {"formula": "Au2Zn3", "space_group": "Cmcm", "share_of_atoms": 0.185, "formation_energy_eV_per_atom": -0.211, "structure_is_from": "Alexandria"}, {"formula": "AuZn3", "space_group": "Pm-3n", "share_of_atoms": 0.148, "formation_energy_eV_per_atom": -0.18, "structure_is_from": "the Materials Project"}], "energy_above_that_mixture_meV_per_atom": 15}, "structure": {"cell": {"a": 7.642, "b": 4.474, "c": 8.335, "beta": 88.74}, "sites": [["Ag", "4i", 0.3322, 0, 0.7722], ["Au", "2a", 0, 0, 0], ["Au", "4i", 0.3327, 0, 0.4151], ["Zn", "4i", -0.0005, 0, 0.3347], ["Zn", "4i", 0.3338, 0, 0.0979]], "relaxed_in": "r²SCAN", "before_relaxation": {"source": "a calculated one from the Alexandria database", "space_group": "C2/m", "cell": {"a": 8.118, "b": 4.312, "c": 8.486, "beta": 95.57}, "sites": [["Ag", "4i", 0.3368, 0, 0.7755], ["Au", "2a", 0, 0, 0], ["Au", "4i", 0.3342, 0, 0.4189], ["Zn", "4i", 0.0021, 0, 0.3353], ["Zn", "4i", 0.3305, 0, 0.1013]]}}, "notes_on_the_results": {"notes": ["DFT reaches this structure both by itself and after a learned potential has taken the relaxation's first steps. No distortion of lower symmetry was looked for, except any that an order of spins or orbitals brings, so the crystal may be unstable against one.", "No lower state came from starting with parallel spins."]}, "run_times": {"relaxation_and_ground_state": ["The learned potential PET-MAD, first guess at the structure, which DFT may not use (9 atoms): 12 s on 4 vCPUs (AMD EPYC).", "r²SCAN single point, 3 runs (9 atoms): from 9 s (240 k-points, light settings) to 10 s (72 k-points, spin-polarised) on 4 vCPUs (AMD EPYC), summing to 29 s.", "r²SCAN single point, 2 runs (9 atoms, 240 k-points, spin-polarised, light settings): 7 to 8 s each on 16 vCPUs (AMD EPYC).", "r²SCAN relaxation, 5 runs (9 atoms): from 6 s (120 k-points, 4 steps) to 25 s (605 k-points, 7 steps) on 16 vCPUs (AMD EPYC), summing to 71 s.", "r²SCAN single point with band energies (9 atoms, 324 k-points, bands at 390 k-points): 15 s on 16 vCPUs (AMD EPYC).", "r²SCAN single point with density of states (9 atoms, 144 k-points, 1,152-point k-mesh for the density of states): 10 s on 16 vCPUs (AMD EPYC).", "r²SCAN+SOC single point with density of states (9 atoms, 144 k-points, 1,152-point k-mesh for the density of states): 42 s on 16 vCPUs (AMD EPYC).", "Together these used 44 vCPU-minutes."]}}